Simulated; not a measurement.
{"formula": "Ca2PdN", "space_group": "Cmcm", "property": "electric field gradients and quadrupole couplings", "method": {"name": "r²SCAN", "program": "dft", "known_error": "In our tests on 74 crystals, 83 quadrupole couplings of various elements lay typically 10% from the measured ones, and within 25% four times in five, though small ones can be far off."}, "notes": ["The gradients are for atoms at rest. Vzz is the tensor's principal value of largest size. A coupling is the size of eQVzz/h, for the isotope's tabulated quadrupole moment Q (Stone, IAEA, INDC(NDS)-0833, 2021). A site's number counts its element's sites in the structure's order."], "caution": "Some of these results are doubtful; see the notes after them.", "structure": {"cell": {"a": 3.512, "b": 17.788, "c": 4.846}, "sites": [["Ca", "4c", 0, 0.1009, 0.25], ["Ca", "4c", 0, 0.2852, 0.25], ["Pd", "4c", 0, 0.4658, 0.25], ["N", "4c", 0, 0.6917, 0.25]], "relaxed_in": "r²SCAN", "starting_structure": "a calculated one from the Alexandria database"}, "values": {"sites": {"Ca1": {"Vzz_1e21_V_per_m2": 5.8, "asymmetry": 0.12, "isotope": "43Ca", "quadrupole_coupling_size_MHz": 5.72, "highest_NQR_line_MHz": 1.22}, "Ca2": {"Vzz_1e21_V_per_m2": -4.57, "asymmetry": 0.19, "isotope": "43Ca", "quadrupole_coupling_size_MHz": 4.5, "highest_NQR_line_MHz": 0.962}, "Pd": {"Vzz_1e21_V_per_m2": null}, "N": {"Vzz_1e21_V_per_m2": -1.49, "asymmetry": 0.39, "Vzz_axis": "along a", "isotope": "14N", "quadrupole_coupling_size_MHz": 0.737, "highest_NQR_line_MHz": 0.624}}}, "ground_state": {"method": "r²SCAN", "program": "dft", "energy_above_hull_meV_per_atom": 117, "magnetic_order": "none"}, "notes_on_the_results": {"notes": ["In 10²¹ V/m², Vzz comes out as +5.3 (asymmetry 0.55) at Pd. That isn't given as a value, since it's what is left of large parts that cancel, on which our codes have disagreed.", "By Löwdin's projections, N's p orbital along the axis of Vzz holds 1.46 electrons, and the two across it 1.42 each on average. These counts move charge from anions to cations, so they compare only between sites with like neighbours, and to about 0.03 electron. In our tests an imbalance of under 0.2 electron followed the gradient poorly.", "At Ca1 and Ca2, a coarser mesh of k-points may change the gradient by up to a quarter, or by 0.04 × 10²¹ V/m² where it is small."]}, "run_times": {"this_property": ["r²SCAN single point with electric field gradients, 2 runs (8 atoms): 19 s (1,260 k-points) and 38 s (2,750 k-points) on 16 vCPUs (Intel Xeon).", "r²SCAN single point (8 atoms, 560 k-points): 35 s on 4 vCPUs (Intel Xeon).", "Together these used 18 vCPU-minutes."]}}